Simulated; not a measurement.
{"formula": "VNi4Zn3", "space_group": "P4/mmm", "property": "orbital make-up of the electronic states", "method": {"name": "r²SCAN, with Löwdin's projections of the states", "program": "our DFT code", "known_error": "In our tests on 61 crystals, our DFT code and VASP agreed within 0.05 eV on a centre and 1 point on a share nine times in ten, but another choice of orbitals often changes a share by 10 to 60% of itself, and typically moves a centre by 0.1 eV, or by 0.3 for an early metal's d and 0.7 for a metal's p."}, "notes": ["Our DFT code projects the states on free atoms' orbitals, made orthogonal by Löwdin's method, and our own script averages over energy, so counts and shares are approximate.", "A shell's centre is the mean energy of the middle 80% of its filled states, over all its element's atoms, and its marks are the means around their 10% and 90% points. Its count includes its share of the bonds, so a formally empty shell has one too.", "In our tests against measurement (in arXiv:1505.05245 and arXiv:2007.11150), r²SCAN put the d states of Zn and Cd 1.6 to 3.2 eV too high.", "Energies are from the Fermi level, and states are counted down to −12 eV, or −17 for V 3d and Zn 3d. A shell may have gaps between its marks, so its centre is a mean and needn't be a level. Weight in a distant band can pull a mark far out, and the centre too.", "Densities of states are of both spins, and are converged to about 5%, except beside narrow peaks and in dips. Those at the Fermi level are averaged over about 0.1 eV, so beside a steep edge they take in its tail.", "The rest of the states lies in shells that aren't named, such as most elements' outer s, or in no orbital, as between the atoms. Most metals' empty p shells aren't projected on, so their neighbours' counts and shares take in part of that weight."], "values": {"filled_shells": {"V 3d": {"electrons_per_atom": 4.0, "centre_eV": -2.0, "lower_mark_eV": -3.9, "upper_mark_eV": -0.3}, "Ni 3d": {"electrons_per_atom": 9.0, "centre_eV": -1.97, "lower_mark_eV": -3.5, "upper_mark_eV": -0.9}, "Zn 3d": {"electrons_per_atom": 10.0, "centre_eV": -7.5, "lower_mark_eV": -8.0, "upper_mark_eV": -6.8}}, "states_at_the_fermi_level_per_eV_per_atom": 0.52, "mean_states_per_eV_per_atom_in_ranges_from_the_fermi_level": {"−1.5 to 0 eV": 1.28, "−0.3 to 0 eV": 0.56, "0 to 0.3 eV": 0.52, "0 to 1.5 eV": 0.52}, "shares_at_the_fermi_level_percent": {"Ni 3d": 46, "V 3d": 33, "Zn 3d": 1, "the rest": 21}, "states_at_the_fermi_level_per_eV_per_atom_of_its_element": {"V 3d": 1.36, "Ni 3d": 0.47, "Zn 3d": 0.011}}, "structure": {"cell": {"a": 2.608, "c": 13.614}, "sites": [["V", "1a", 0, 0, 0], ["Ni", "2h", 0.5, 0.5, 0.1272], ["Ni", "2h", 0.5, 0.5, 0.3763], ["Zn", "1b", 0, 0, 0.5], ["Zn", "2g", 0, 0, 0.2535]], "relaxed_in": "r²SCAN", "starting_structure": "a calculated one from the Alexandria database"}, "ground_state": {"method": "r²SCAN", "program": "our DFT code", "energy_above_hull_meV_per_atom": 11, "magnetic_order": "none"}, "notes_on_the_results": {"notes": ["Within 1.5 eV of the Fermi level the density of states, per eV and atom and averaged over about 0.1 eV, is highest (2.34) at −1.10 eV. Within 1.5 eV of the Fermi level it is lowest (0.44) at +1.20 eV."]}, "run_times": {"this_property": ["Our DFT code, r²SCAN single point with density of states (8 atoms, 588 k-points, 3,125-point k-mesh for the density of states): 13 s on 16 vCPUs (AMD EPYC)."]}}